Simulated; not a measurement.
{"formula": "C8H7NO3S", "space_group": "P2_1/m", "property": "band gap under pressure", "method": {"name": "r²SCAN+rVV10, from cells of slightly less and more volume with the shape and atoms relaxed, at 0 K", "program": "dft", "known_error": "In our tests of r²SCAN on nine mostly stiff crystals without moments, the gap's dE/d ln V was on average 1.0 eV from the measured one and its dE/dP 7 meV per GPa, though a soft crystal's error per GPa can be many times that."}, "notes": ["Its molecules, chains or layers are only weakly bound to one another, so the modulus, and any slope per GPa, is rough.", "The remaining notes are on the crystal's structure and ground state.", "In a crystal of molecules, the gap in r²SCAN+rVV10 was typically 35 to 45% narrower than by G₀W₀ in our tests."], "caution": "Some of these results are doubtful; see the notes after them.", "values": {"gap_slope_with_pressure_meV_per_GPa": null, "gap_slope_with_log_volume_eV": null, "least_direct_gap_slope_with_log_volume_eV": 0.85, "hydrostatic_bulk_modulus_GPa": 10.5}, "structure": {"cell": {"a": 7.299, "b": 6.563, "c": 8.666, "beta": 103.14}, "sites": [["C", "2e", 0.0682, 0.25, 0.0297], ["C", "2e", 0.0652, 0.25, 0.1891], ["C", "2e", 0.2392, 0.25, 0.984], ["C", "2e", 0.2369, 0.25, 0.2996], ["C", "2e", 0.4108, 0.25, 0.0912], ["C", "2e", 0.4061, 0.25, 0.2512], ["C", "2e", 0.8399, 0.25, 0.5989], ["C", "2e", 0.9028, 0.25, 0.8947], ["H", "2e", 0.2398, 0.25, 0.4253], ["H", "2e", 0.5425, 0.25, 0.0536], ["H", "2e", 0.538, 0.25, 0.3384], ["H", "2e", 0.6971, 0.25, 0.6176], ["H", "2e", 0.932, 0.25, 0.2244], ["H", "4f", 0.139, 0.614, 0.4673], ["O", "2e", 0.738, 0.25, 0.9001], ["O", "4f", 0.2549, 0.0632, 0.7135], ["N", "2e", 0.9644, 0.25, 0.755], ["S", "2e", 0.1985, 0.25, 0.7765]], "relaxed_in": "r²SCAN+rVV10", "starting_structure": "a measured one from the Crystallography Open Database"}, "ground_state": {"method": "r²SCAN+rVV10", "program": "dft", "energy_above_hull_meV_per_atom": 262, "band_gap_eV": 3.71, "magnetic_order": "none"}, "notes_on_the_results": {"notes": ["With 2% less and more volume (steps of 0.02 in ln V), and the shape and atoms relaxed, the pressure changes by +0.23 and −0.19 GPa, which is a bulk modulus of 10.5 GPa. Each 1% of volume changes a by 0.55%, b by 0.26% and c by 0.28%, and the angles too.", "The r²SCAN+rVV10 gap changes by −30 meV when squeezed and by +21 meV when stretched. Those make no single slope, as the top of the valence bands moves to another k-point when stretched. The squeezed side alone gives a dE/d ln V of 1.51 eV and the stretched side 1.04, and neither counts as a result.", "The least direct gap changes by −17 meV when squeezed and by +17 meV when stretched, so its dE/d ln V is 0.85 eV and its dE/dP is −81.3 meV per GPa.", "A slope of under 1 eV in the volume is within the method's error, so even its sign is unsure.", "The remaining notes are on the crystal's structure and ground state.", "Its volume ends 6% smaller than in the measured structure from which it began. The calculation leaves out thermal and zero-point expansion."]}, "run_times": {"this_property": ["r²SCAN+rVV10 relaxation in a fixed cell, 9 runs (40 atoms, 96 k-points): from 17 s (1 step) to 97 s (8 steps) on 16 vCPUs, summing to 7.0 min.", "r²SCAN+rVV10 single point with band energies, 3 runs (40 atoms, 24 k-points): from 10 s (bands at 37 k-points) to 26 s (bands at 38 k-points) on 16 vCPUs (Intel Xeon), summing to 49 s.", "Together these used 2.1 vCPU-hours."]}}